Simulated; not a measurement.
{"formula": "MgSn(BO3)2", "space_group": "R-3", "property": "point defect", "of": {"defect": "Al on Sn's site"}, "method": {"name": "r²SCAN supercell at one k-point, searched from several starting structures in PBEsol, relaxed in VASP, given its energies by single points in our DFT code, corrected for its size, and set against HSE06's band edges", "program": "VASP 6.6.1 for the supercells' structures, with our DFT code for their energies, our DFT code for the band edges and the permittivity, and pydefect 0.10.1 for the correction", "known_error": "Twenty-four acceptors' levels were 0.26 eV from measured ones on average, and mostly too deep, and localised holes were up to 0.8 eV too deep; formation energies were 0.5 eV off for Schottky and Frenkel pairs, nearly all in halides, and a like calculation of neutral oxygen vacancies was 0.8 eV off. All those tests but the oxygen vacancies' had VASP's energies for the supercells, and not our DFT code's. The cells weren't relaxed again in our DFT code, which would usually change the energies only slightly. A capture's relaxation and emission peak are more sensitive to that."}, "notes": ["Charges from +3 to −1 were calculated, in a supercell of 110 atoms whose images lie 10.3 Å apart. There, at one mean-value k-point, away from Γ, VASP relaxed 17 defect structures with PBEsol, and then, with r²SCAN, the best at each charge that the defect held. A relaxation stops, often at its first step in the second functional, once it is predicted to gain under 4 meV more in the first or 8 meV in the second, and that gain is counted. One that runs out of steps may have up to 50 meV left. The size correction (after Kumagai and Oba) uses a static permittivity of 7.4 to 8.4 by axis.", "The remaining notes are on the crystal's structure and ground state.", "The gap in r²SCAN is typically 20 to 30% too narrow, by our tests."], "caution": "Some of these results are doubtful; see the notes after them.", "structure": {"cell": {"a": 4.715, "c": 14.937}, "sites": [["Mg", "3a", 0, 0, 0], ["Sn", "3b", 0, 0, 0.5], ["B", "6c", 0, 0, 0.248], ["O", "18f", 0.0024, 0.2932, 0.2485]], "relaxed_in": "r²SCAN", "starting_structure": "a calculated one from the Materials Project"}, "values": {"host_band_gap_eV": 5.84, "stable_charges": [0, -1], "further_charges_may_be_stable": true, "transition_levels": [{"charges": "0/-1", "above_valence_band_eV": 1.77, "below_conduction_band_eV": 4.07, "kind": "hole localised at the defect"}], "formation_energy_with_fermi_level_at_valence_band_top_eV": {"0": 1.77, "-1": 3.54}, "formation_energy_with_fermi_level_in_mid_gap_eV": 0.62, "growth_for_these_energies": {"favours_the_defect": "most", "chemical_potentials_from_elements_at_0_K_eV": {"Al": -6.68, "Sn": -3.61}, "in_equilibrium_with": ["O₂ gas at 1000 K and 1 bar", "solid MgB₄O₇ from the Materials Project", "solid Al₈O₅(BO₄)(BO₃)₃", "solid MgAlBO₄ from the Materials Project"]}, "unpaired_electrons": {"0": 1, "-1": 0}, "capture_of_a_carrier": {"charge_before": 0, "captures": "electron", "zero_phonon_line_eV": 4.07, "relaxation_energy_eV": 1.35, "mean_phonon_energy_meV": 100, "huang_rhys_factor": 13.5, "classical_barrier_to_nonradiative_capture_eV": 1.37, "emission_peak_if_radiative_eV": 2.72, "emission_width_at_300_K_eV": 0.88}}, "ground_state": {"method": "r²SCAN", "program": "our DFT code", "energy_above_hull_meV_per_atom": 0, "magnetic_order": "none"}, "notes_on_the_results": {"notes": ["Aligned by the mean electrostatic potential, HSE06's valence-band top lies 0.89 eV below r²SCAN's, and its conduction-band bottom 0.25 eV above r²SCAN's, whose gap is 4.70 eV with the supercell's settings. These values leave out spin–orbit coupling, which hardly changes the ground state's gap. Unless it is said below, a deep level stays put while those edges move, so its depth changes by that edge's shift.", "The formation energies and levels are from single points in our DFT code with r²SCAN, at the same k-point, on the structures that VASP relaxed: the perfect cell's and the defect's at charges of +3, +2, +1, 0 and −1, and also as the trapped hole distorts it. The elements' energies are our DFT code's too, as the chemical potentials are. The structures, the spins, the orbitals that decide which states count and the relaxation that follows a capture are VASP's. So are r²SCAN's own gap and band edges above, and the energy by which the perfect crystal traps a carrier, which therefore compares only roughly with the energies here.", "At the level (0/−1) the hole is localised on a single O (one with 1 Al, 1 B and 1 Mg neighbours). Its energy is taken from the orbital that it empties, in the distorted cell with that orbital filled, since r²SCAN would spread it out, and moves with the valence-band top from r²SCAN to HSE06. It isn't known whether the defect can turn positive, since no starting structure put a second hole into the first one's distortion.", "At a charge of −1, it has 6 O at 1.96 Å, where Sn had 6 O at 2.07 Å. At a charge of 0 the defect has the localised hole. 77% of its orbital is on one O. The O's bond to B, of 1.36 Å, lengthens by 0.07 Å, its bond to Al, of 1.96 Å, lengthens by 0.27 Å, and its bond to Mg, of 2.11 Å, lengthens by 0.14 Å.", "At a charge of 0 the defect can capture an electron from the conduction-band bottom, which frees 4.07 eV. The atoms then move, by 2.0 amu^½ Å in mass-weighted distance, and give 1.35 eV to phonons, so the emission peaks at 2.72 eV. Of that relaxation, 0.36 eV is the correction for the cell's size, mostly for the ions' polarisation beyond it. The motion and its forces are only those within the cell. By the forces that set off that motion, the phonons' mean energy is 100 meV, and so the Huang–Rhys factor is 14. That makes the band 0.86 eV wide at half its height in the cold, and 0.88 eV at 300 K. The two states' parabolas cross 1.4 eV up, which is the classical barrier to capture without light. Any error in HSE06's gap passes into these energies. Stiff modes rule the phonons' mean energy, so the Huang–Rhys factor is a lower bound. The electron is taken from its band's edge, though by this method it first traps itself in this crystal, by 0.64 eV, which would lower the zero-phonon line by as much. In our tests in GaN, this method's emission peaks were 0.15 to 0.9 eV too low.", "At a charge of +1, r²SCAN's own state would be stable. It is left out, since this method can't put a further hole's energy on the same footing as the trapped first one's, so the defect may well turn positive.", "These further numbers aren't settled. A state at a charge of +1 isn't counted, since this method can't put a further, loosely held hole on the same footing as the trapped first one. If it is counted, then by r²SCAN's own states, at +3, +2, +1, 0 and −1, without the trapped one, (+1/0) lies 0.80 eV above the valence-band top.", "By this method a hole also traps itself in the perfect crystal, by 0.70 eV, so no more than the rest of its depth binds it to the defect.", "O₂ is taken as no richer than at 1000 K and 1 bar, and all else is at 0 K. With the Fermi level less than 2.30 eV below the conduction-band bottom its energy is below zero, so it would form until it had pushed the Fermi level back.", "Only the nearest neighbours are listed, so longer bonds may be left out. HSE06 often makes so wide a gap too narrow, by a few tenths of an eV or, in the widest, by over 2 eV, so levels may lie further from one edge or both than is given, and one just inside the true gap may be missed. The edges' error also passes into the formation energies of charged states, and of those with a shallow or localised carrier."]}, "run_times": {"this_property": ["Our DFT code, r²SCAN single point, 8 runs: from 6 s (10 atoms, 100 k-points) to 4.5 min (110 atoms, 1 k-point, spin-polarised, charged cell) on 4 vCPUs, summing to 15 min.", "Our DFT code, HSE06 single point with band energies (10 atoms, 4×4×4 k-mesh, bands at 1 k-point): 15 s on 16 vCPUs (AMD EPYC).", "Our DFT code, r²SCAN single point with band energies, 2 runs (10 atoms, 200 k-points): 6 s (bands at 21 k-points) and 8 s (bands at 4 k-points) on 4 vCPUs.", "Our DFT code, r²SCAN DFPT Γ-point phonons, permittivity and Born charges with their ground state (10 atoms, 100 k-points, further k-points of its own for the field's response): 16 s on 16 vCPUs (AMD EPYC).", "pydefect, finite-size charge corrections, 25 runs: 2 to 11 s each on 4 vCPUs, summing to 79 s.", "Its runs, timed or not, include those on the perfect crystal, and any on an element, but not those behind its hull of competing phases."]}}